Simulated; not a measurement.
{"property": "core-level binding energies and their shifts (XPS)", "surface": "bare Cu(111)", "species": "Si(nPr)Cl3 (trichloro(propyl)silane), adsorbed whole. Its Cl is near enough to the surface's Cu for a long or partial bond.", "structure_from": "r²SCAN+rVV10 in our DFT code relaxed it, after a search with a learned potential. It's the lowest structure found in which the adsorbate stays whole, but the search also met a lower product of a reaction. In that functional it lies at -0.75 eV from the clean slab and the free adsorbate.", "series": ["Core levels after adsorption of Si(nPr)Cl3 on the close-packed faces of bare metals, changing the metal", "Core levels after adsorption of Si(nPr)Cl3 on the metals, nitrides and oxides that meet in selective deposition, changing the surface"], "slab": "The slab was cut from the bulk crystal, with 4 atomic layers. The lowest 2 are held at the bulk's places. Here its cell has 64 Cu, Si, 3 C, 7 H and 3 Cl in all, on 0.88 nm², which makes 1.14 of the added species per nm².", "definition": "A binding energy is the energy that takes one electron out of that atom's core shell, with the other electrons relaxed and the nuclei held, as in the main line of an X-ray photoelectron spectrum (XPS). It counts from the Fermi level. For a shift from a gas, the clean face's work function is added. A shift is this line less the other, so that a positive one is a higher binding energy. Its initial-state part is the change in the depth of the shell's Kohn–Sham level without a hole, and its final-state part is the rest, which is negative where the hole is better screened. Satellites, multiplets and vibrations are left out.", "method": "Plane-wave PAW DFT in VASP 6.6.1, in r²SCAN, RPBE and PBEsol, all on that one structure, with a cutoff of 450 eV, real-space projectors, Gaussian smearing of 0.15 eV, a shifted 4×4 mesh, and the Coulomb kernel cut off across the vacuum. The PAW files are Cu, Si_GW, C, H and Cl_GW. Each energy is the difference of two self-consistent total energies, with and without the hole (ΔSCF). The hole is spherical and has no spin, and the rest of the core is frozen. The runs have no spin. The electron goes to the Fermi level. Our own classical correction, for a charge and its mirror image with the calculated dipole, takes out the repulsion of the hole's periodic images. Charges are Bader's, from critic2, and count the hole's own. They're only a rough guide to a shift, since a hole makes its atom's basin swell, and the border between two atoms of one element moves easily. So a species' gain of Bader electrons overstates what the hole draws from the slab, most of all where its atom is bonded to the surface. A bond here is a distance within about 0.4 Å of the sum of two covalent radii.", "scale": "The calculation gives only differences, so each functional is made to match one measured line of each element, which no shift depends on: Si 2p3/2 at 107.1 eV in SiH4 gas (our estimate from the 107.3 eV that Ozaki et al., 2016 give for Si 2p, which we take for the doublet's centre); Cl 2p3/2 at 207.39 eV in HCl gas (as given by Beach, 1985); C 1s at 290.84 eV in CH4 gas (as given by Wang and Chong, 2025); Cu 2p3/2 at 932.7 eV from the Fermi level in copper (as given by the X-Ray Data Booklet).", "known_errors": "Our lab check was on faces of metals, clean and with atoms or small molecules. r²SCAN missed 19 measured shifts of the substrate's own top atoms by 0.07 eV on average, or 20% of their mean size (RPBE by 0.06 eV and PBEsol by 0.06 eV), and by 0.1 at most, and had the right sign in 15 of the 15 of 0.2 eV or more. It missed 34 binding energies by 0.20 eV on average, or 0.05% (RPBE by 0.26 eV and PBEsol by 0.27 eV), and by 0.7 at most. In a change of those from one species or surface to another it missed by 0.29 eV, or 23% of the changes' mean size. That met our own marks. It had no case like this one, with such a species on this sort of substrate, so these values' errors may be larger. On the molecules by which we chose the PAW files, r²SCAN's shifts differed on average from those of all-electron PySCF, whose whole core relaxes, by 0.18 eV for Si (7%; 6 molecules; 0.11 eV in the final-state part alone), 0.09 eV for Cl (3%; 7 molecules; 0.03 eV in the final-state part alone), 0.05 eV for C (1%; 10 molecules; 0.03 eV in the final-state part alone) and 0.09 eV for Cu (16%; 3 molecules; 0.10 eV in the final-state part alone). In tests on Al, Cu or Ru, a line moved by 0.02 eV on average and 0.07 at most with the holes twice as far apart, at the same coverage (6 holes, in PBEsol); by 0.01 eV on average and 0.02 at most with a finer k-mesh (6 holes, in PBEsol); by 0.04 eV on average and 0.14 at most with a cutoff of 600 eV and exact projectors (6 holes, in r²SCAN). At the top of a tall species the holes' distance moved one by 0.11 eV. No thicker slab of a metal was tested. No shift of a surface species from a free molecule was checked against measurements, and such a one also has the error of the face's vacuum level. The lines are for this coverage, and include the field of the species in the other cells. In three PBEsol tests outside metals, a quarter of the coverage moved a line by 0.14 to 0.37 eV, or 14 to 27% of the species' change to the vacuum level. A line also depends on its structure: bonds 0.02 Å shorter moved one molecule's Hf 4f by 0.22 eV.", "substrate": {"about": "Its own lines are of a hole in a supercell of 64 atoms of the bulk crystal, at the slab's calculated lattice. The scales' crystals have lattices of their own, so even a pure metal's line can differ a little from the one that sets its scale.", "binding_energy_eV": {"Cu 2p3/2": {"r²SCAN": 932.8, "RPBE": 932.81, "PBEsol": 932.81}}, "clean_face's_work_function_eV": {"r²SCAN": 4.85, "RPBE": 4.61, "PBEsol": 4.92}, "work_function_with_the_species_in_r²SCAN_eV": 4.38}, "lines": [{"line": "Si 2p3/2", "atom": "Si1", "which_is": "Si in Si(nPr)Cl3 (which has no bond to the surface), bonded to C and 3 Cl", "atoms_like_it_with_itself": 1, "bond_lengths_ang": {"C": [1.84], "Cl": [2.04, 2.05, 2.06]}, "height_over_the_clean_face's_outermost_heavy_atom_ang": 3.8, "doubt": "The hole draws much of an electron from the slab, although its species has no bond to the surface. That state may be weak in a spectrum, whose main line would then lie higher.", "binding_energy_eV": {"r²SCAN": 102.96, "RPBE": 102.77, "PBEsol": 102.67}, "shifts": [{"from": "free Si(nPr)Cl3's Si bonded to C and 3 Cl", "eV": {"r²SCAN": -1.09, "RPBE": -1.3, "PBEsol": -1.17}, "initial-state_part_in_r²SCAN_eV": 0.72, "final-state_part_in_r²SCAN_eV": -1.81}], "in_r²SCAN": {"bader_charge_without_and_with_the_hole_e": [2.83, 1.92], "species'_gain_of_bader_electrons_with_the_hole": 0.6, "correction_for_the_hole's_images_already_included_eV": -0.07}}, {"line": "Cl 2p3/2", "atom": "Cl2", "which_is": "Cl in Si(nPr)Cl3 (which has no bond to the surface), bonded to Si", "atoms_like_it_with_itself": 3, "bond_lengths_ang": {"Si": [2.05]}, "height_over_the_clean_face's_outermost_heavy_atom_ang": 3.1, "binding_energy_eV": {"r²SCAN": 200.27, "RPBE": 200.22, "PBEsol": 200.1}, "shifts": [{"from": "free Si(nPr)Cl3's Cl bonded to Si", "eV": {"r²SCAN": -1.03, "RPBE": -1.21, "PBEsol": -1.11}, "initial-state_part_in_r²SCAN_eV": 0.81, "final-state_part_in_r²SCAN_eV": -1.84}], "in_r²SCAN": {"bader_charge_without_and_with_the_hole_e": [-0.76, -0.07], "species'_gain_of_bader_electrons_with_the_hole": 0.36, "range_of_the_like_atoms'_initial-state_shifts_from_this_one_eV": [-0.14, 0.07], "correction_for_the_hole's_images_already_included_eV": -0.11}}, {"line": "C 1s", "atom": "C3", "which_is": "C in Si(nPr)Cl3 (which has no bond to the surface), bonded to 2 H, C and Si", "atoms_like_it_with_itself": 1, "bond_lengths_ang": {"H": [1.1, 1.1], "C": [1.53], "Si": [1.84]}, "height_over_the_clean_face's_outermost_heavy_atom_ang": 3.4, "binding_energy_eV": {"r²SCAN": 284.58, "RPBE": 284.62, "PBEsol": 284.53}, "shifts": [{"from": "free Si(nPr)Cl3's C bonded to 2 H, C and Si", "eV": {"r²SCAN": -1.18, "RPBE": -1.33, "PBEsol": -1.24}, "initial-state_part_in_r²SCAN_eV": 0.57, "final-state_part_in_r²SCAN_eV": -1.75}], "in_r²SCAN": {"bader_charge_without_and_with_the_hole_e": [-0.81, -1.44], "species'_gain_of_bader_electrons_with_the_hole": 0.33, "correction_for_the_hole's_images_already_included_eV": -0.15}}, {"line": "C 1s", "atom": "C4", "which_is": "C in Si(nPr)Cl3 (which has no bond to the surface), bonded to 3 H and C", "atoms_like_it_with_itself": 1, "bond_lengths_ang": {"H": [1.09, 1.09, 1.1], "C": [1.52]}, "height_over_the_clean_face's_outermost_heavy_atom_ang": 3.5, "binding_energy_eV": {"r²SCAN": 284.51, "RPBE": 284.56, "PBEsol": 284.4}, "shifts": [{"from": "free Si(nPr)Cl3's C bonded to 3 H and C", "eV": {"r²SCAN": -1.42, "RPBE": -1.56, "PBEsol": -1.49}, "initial-state_part_in_r²SCAN_eV": 0.41, "final-state_part_in_r²SCAN_eV": -1.83}], "in_r²SCAN": {"bader_charge_without_and_with_the_hole_e": [0.03, -1.11], "species'_gain_of_bader_electrons_with_the_hole": 0.3, "correction_for_the_hole's_images_already_included_eV": -0.15}}, {"line": "C 1s", "atom": "C5", "which_is": "C in Si(nPr)Cl3 (which has no bond to the surface), bonded to 2 H and 2 C", "atoms_like_it_with_itself": 1, "bond_lengths_ang": {"H": [1.1, 1.1], "C": [1.52, 1.53]}, "height_over_the_clean_face's_outermost_heavy_atom_ang": 3.6, "binding_energy_eV": {"r²SCAN": 285.03, "RPBE": 285.06, "PBEsol": 284.93}, "shifts": [{"from": "free Si(nPr)Cl3's C bonded to 2 H and 2 C", "eV": {"r²SCAN": -1.13, "RPBE": -1.27, "PBEsol": -1.2}, "initial-state_part_in_r²SCAN_eV": 0.51, "final-state_part_in_r²SCAN_eV": -1.64}], "in_r²SCAN": {"bader_charge_without_and_with_the_hole_e": [0.07, -1.05], "species'_gain_of_bader_electrons_with_the_hole": 0.3, "correction_for_the_hole's_images_already_included_eV": -0.17}}], "agreement_of_the_functionals": {"shifts_whose_sign_they_agree_on": 5, "shifts_whose_sign_they_disagree_on": 0, "their_mean_span": "0.16 eV, or 14% of the shifts' mean size"}, "structure": {"about": "In Å, with z along the outward normal. The atoms with lines are numbered, and the rest of the species and the slab's nearest atoms follow.", "cell_ang": [[10.07, 0.0, 0.0], [-5.035, 8.721, 0.0], [0.0, 0.0, 22.0]], "atoms": ["Si1 0.00 0.00 0.00", "Cl2 0.23 -1.92 -0.68", "C3 1.49 1.02 -0.35", "C4 2.59 3.30 -0.34", "C5 1.28 2.54 -0.21", "H 3.08 3.07 -1.30", "H 3.29 3.04 0.46", "H 2.42 4.38 -0.31", "H 0.81 2.77 0.75", "H 0.58 2.87 -0.99", "H 2.28 0.67 0.33", "H 1.84 0.78 -1.37", "Cl -0.39 -0.07 2.00", "Cl -1.67 0.78 -0.91", "Cu 1.33 0.68 -3.82", "Cu 2.58 2.86 -3.81", "Cu 0.06 2.86 -3.81", "Cu -1.20 0.68 -3.77", "Cu 5.10 7.21 -3.79", "Cu 3.84 0.68 -3.80", "Cu 5.10 2.86 -3.81", "Cu 3.84 5.03 -3.81", "Cu 2.58 -1.51 -3.81", "Cu 6.34 0.67 -3.81"]}, "run_times": ["the ground state of a slab in VASP, in PBEsol and then RPBE and then r²SCAN (78 atoms): 3,343 s on 16 vCPUs (Intel Xeon).", "a core hole of a slab in VASP, in PBEsol and then RPBE and then r²SCAN, 5 runs (78 atoms): 1,326 to 2,679 s each on 16 vCPUs (AMD EPYC)."]}